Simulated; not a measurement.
{"formula": "LaY2Al2", "space_group": "P4/mbm", "property": "electric field gradients and quadrupole couplings", "method": {"name": "r²SCAN", "program": "dft", "known_error": "These runs use the DFT code's usual PAW data, as the ground state did."}, "notes": ["The gradients are for atoms at rest. Vzz is the tensor's principal value of largest size. A coupling is the size of eQVzz/h, for the isotope's tabulated quadrupole moment Q (Stone, IAEA, INDC(NDS)-0833, 2021).", "The gradients are those of the magnetic state, whose order, uneven filling of the orbitals or slight distortion can give a site a gradient or an asymmetry that the structure's symmetry forbids. Where it makes a site's atoms differ, the largest is given. An NQR line leaves out the hyperfine field of that order, which would split it."], "caution": "Some of these results are doubtful; see the notes after them.", "structure": {"cell": {"a": 8.583, "c": 3.699}, "sites": [["La", "2a", 0, 0, 0], ["Y", "4h", 0.1798, 0.6798, 0.5], ["Al", "4g", 0.3873, 0.8873, 0]], "relaxed_in": "r²SCAN", "starting_structure": "a calculated one from the Alexandria database"}, "values": {"sites": {"La": {"Vzz_1e21_V_per_m2": 24.1, "asymmetry": 0.0, "isotope": "139La", "quadrupole_coupling_size_MHz": 120, "highest_NQR_line_MHz": 25.8}, "Y": {"Vzz_1e21_V_per_m2": 6.47, "asymmetry": 0.76}, "Al": {"Vzz_1e21_V_per_m2": 2.97, "asymmetry": 0.15, "Vzz_axis": "along c", "isotope": "27Al", "quadrupole_coupling_size_MHz": 10.5, "highest_NQR_line_MHz": 3.14}}}, "ground_state": {"method": "r²SCAN", "program": "dft", "energy_above_hull_meV_per_atom": 71, "magnetic_order": "antiferromagnetic"}, "notes_on_the_results": {"notes": ["By Löwdin's projections in the DFT code, Al's p orbital along the axis of Vzz holds 0.70 electrons, and the two across it 0.86 each on average. These counts move charge from anions to cations, so they compare only between sites with like neighbours, and to about 0.03 electron. In our tests an imbalance of under 0.2 electron followed the gradient poorly.", "At La and Y, a coarser mesh of k-points may change the gradient by up to a quarter, or by 0.04 × 10²¹ V/m² where it is small.", "The remaining notes are on the crystal's structure and ground state.", "DFT often gives a metal weak moments that the real one lacks, so this one's may not be real."]}, "run_times": {"this_property": ["r²SCAN single point with electric field gradients (10 atoms, 1,470 k-points, spin-polarised): 12 min on 4 vCPUs (Intel Xeon).", "r²SCAN single point with electric field gradients on a coarser k-mesh as a check (10 atoms, 704 k-points, spin-polarised): 3.5 min on 4 vCPUs (Intel Xeon).", "r²SCAN single point, 2 runs (10 atoms, 350 k-points, spin-polarised): 29 to 36 s each on 16 vCPUs (AMD EPYC).", "Together these used 81 vCPU-minutes."]}}